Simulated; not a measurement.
{"property": "migration barrier of a dopant or an impurity", "host": "Al", "host_structure": "fcc", "guest": "Mn", "defect": "Mn on a site of Al, paired with a vacancy of Al", "definition": "The highest point of the lowest path that was found on which the guest can travel without end in at least one direction, counted from the defect's lowest form (a form is a relaxed local minimum). As for diffusion in equilibrium, the path needn't pass through that form, though a guest that starts there has to get out of it first. Only paths on which the vacancy stays within 4.0 Å of the guest's site count, so the path has any way that the vacancy needs round the guest as well as their exchange. It leaves out the energy to form the vacancy.", "method": "Plane-wave PAW DFT in our DFT code, on the host's r²SCAN lattice, with the supercell fixed and all atoms free. Forms were relaxed from many starts and joined by climbing-image elastic bands, in r²SCAN at 420 eV, in 108 sites with 3×3×3 k-points. In all it took 9 relaxations and 7 bands in r²SCAN. r²SCAN's barrier is from single points on the deciding structures, at 520 eV with 6×6×6 k-points. The moments were free, from one start in which none was reversed. There is no zero-point, thermal, spin–orbit or added dispersion term.", "known_errors": "r²SCAN missed 10 measured activation energies of solutes in Cu and Al by 0.23 eV on average (at worst 0.56 too low). No other host was checked. The search can miss a lower form or path. A second one, with other random starts and twice the effort, moved 3 of 97 barriers by over 0.1 eV. VASP, on the same structures, came within 0.02 eV of 18 r²SCAN barriers of closed-shell defects in hosts with a gap, on average, and 0.11 at worst.", "migration_barrier_eV": {"r2SCAN": 1.21}, "r2SCAN_barrier_is_for_travel": "in all three dimensions", "highest_hop_in_which_the_guest_moves": {"top_over_the_lowest_form_eV": {"r2SCAN": 1.21}, "top_over_its_own_lower_end_in_r2SCAN_as_relaxed_eV": 1.08}, "diffusion_by_thermal_vacancies": {"about": "The activation energy is the formation energy, less the binding (positive if they attract), plus the migration barrier, all in r²SCAN.", "r2SCAN_vacancy_formation_eV": 0.79, "r2SCAN_binding_of_the_lowest_pair_eV": 0.04, "r2SCAN_activation_energy_eV": 1.96}, "directions": {"about": "These are r²SCAN's as relaxed, and those by extent count from form A. Directions and planes are in the conventional cell, and stand for their equivalents, which together may span more dimensions than one path does. All but the lowest had a lighter search, and so are upper bounds.", "r2SCAN_barriers_by_extent_of_travel_eV": {"in all three dimensions": 1.22}}, "path": {"about": "Structures and energies here are r²SCAN's as relaxed, before the final single points, and energies count from form A. A letter stands for all of a form's copies by symmetry, and a hop may be taken either way. Up to five of the lowest forms are listed, with those on the path. Other atoms than those named may lie well off their sites.", "forms": {"A": {"r2SCAN_energy_eV": 0.0, "is": "Mn on a site of Al, with a site of Al empty 4.0 Å from its own. Nearest to the guest are 12 Al at 2.76 to 2.79 Å."}, "B": {"r2SCAN_energy_eV": 0.14, "is": "Mn on a site of Al, with a site of Al empty 2.8 Å from its own. Nearest to the guest are 11 Al at 2.74 to 2.77 Å."}}, "hops": [{"hop": 1, "between": ["B", "A"], "largest_moves": "Al by 2.8 Å", "r2SCAN_energies_along_it_eV": [0.14, 0.32, 0.64, 0.92, 0.86, 0.44, 0.12, 0.0]}, {"hop": 2, "between": ["B", "B"], "largest_moves": "Mn by 3.0 Å", "r2SCAN_energies_along_it_eV": [0.14, 0.35, 1.01, 1.22, 1.18, 0.7, 0.35, 0.14], "is_the_highest": true}], "a_sequence_of_hops_that_repeats": [1, 2, 1], "at_the_highest_saddle": "Nearest to the guest are 4 Al at 2.56 Å and 4 Al at 3.02 Å."}, "r2SCAN_as_relaxed_by_sites_in_the_supercell_eV": {"108": 1.22}, "structures": {"about": "The cells are the host's r²SCAN ones. The atoms are those within 4.5 Å of the guest, in Å from it, as r²SCAN relaxed them. The saddle needn't lie beside the lowest form.", "space_group": "Fm-3m (225)", "conventional_cell_ang": [[3.992, 0.0, 0.0], [0.0, 3.992, 0.0], [0.0, 0.0, 3.992]], "supercell_ang": [[0.0, 0.0, 11.975], [11.975, 0.0, 0.0], [0.0, 11.975, 0.0]], "lowest_form": ["Mn 0.00 0.00 0.00", "Al -1.96 -1.95 0.00", "Al -1.96 0.00 -1.95", "Al -1.96 0.00 1.95", "Al -1.96 1.95 0.00", "Al 0.03 -1.96 -1.96", "Al 0.03 -1.96 1.96", "Al 0.03 1.96 -1.96", "Al 0.03 1.96 1.96", "Al 1.98 -1.96 0.00", "Al 1.98 0.00 -1.96", "Al 1.98 1.96 0.00", "Al 1.98 0.00 1.96", "Al 0.02 -4.00 0.00", "Al 0.02 0.00 -4.00", "Al 0.02 0.00 4.00", "Al 0.02 4.00 0.00", "Al 4.03 0.00 0.00"], "highest_saddle": ["Mn 0.00 0.00 0.00", "Al -1.00 1.00 2.13", "Al -1.00 1.00 -2.13", "Al 1.00 -1.01 2.13", "Al 1.00 -1.01 -2.13", "Al -0.92 2.87 0.00", "Al -2.87 0.92 0.00", "Al 2.87 -0.92 0.00", "Al 0.92 -2.87 0.00", "Al 1.01 2.96 1.99", "Al 1.01 2.96 -1.99", "Al 2.96 1.01 1.99", "Al -2.96 -1.01 -1.99", "Al 2.96 1.01 -1.99", "Al -2.96 -1.01 1.99", "Al -1.01 -2.96 1.99", "Al -1.01 -2.96 -1.99", "Al 2.97 2.97 0.00", "Al -2.97 -2.97 0.00", "Al 1.01 1.01 4.04", "Al 1.01 1.01 -4.04", "Al -1.01 -1.01 4.04", "Al -1.01 -1.01 -4.04"]}, "warnings_in_any_run_including_those_set_aside": {"cutoff_below_recommended": "The cutoff of 420 eV is below the recommended 500 eV."}, "run_times": ["a stretch of the search, which is many r²SCAN relaxations and elastic bands, in our DFT code (107 atoms): 5,074 s on 32 vCPUs (AMD EPYC).", "r²SCAN single point, at the higher cutoff and on the finer mesh, in our DFT code, 3 runs (107 atoms): 117 to 240 s each on 16 vCPUs (AMD EPYC).", "r²SCAN single point, at the higher cutoff and on the finer mesh, in our DFT code, 6 runs (107 atoms): 412 to 868 s each on 32 vCPUs (AMD EPYC, Intel Xeon).", "r²SCAN relaxation and single point of a cell without the pair, in our DFT code, 3 runs (107 to 108 atoms): 304 to 530 s each on 16 vCPUs (AMD EPYC).", "r²SCAN relaxation and single point of a cell without the pair, in our DFT code, 2 runs (108 atoms): 635 to 1,174 s each on 32 vCPUs (AMD EPYC, Intel Xeon)."]}